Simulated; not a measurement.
{"formula": "Pb4SnSe5", "space_group": "R-3m", "property": "orbital make-up of the electronic states", "method": {"name": "r²SCAN+rVV10, with Löwdin's projections of the states", "program": "our DFT code", "known_error": "In our tests on 61 crystals, our DFT code and VASP agreed within 0.05 eV on a centre and 1 point on a share nine times in ten, but another choice of orbitals often changes a share by 10 to 60% of itself, and typically moves a centre by 0.1 eV, or by 0.3 for an early metal's d and 0.7 for a metal's p."}, "notes": ["Our DFT code projects the states on free atoms' orbitals, made orthogonal by Löwdin's method, and our own script averages over energy, so counts and shares are approximate.", "A shell's centre is the mean energy of the middle 80% of its filled states, over all its element's atoms, and its marks are the means around their 10% and 90% points. Its count includes its share of the bonds, so a formally empty shell has one too.", "Energies are from the valence-band top, and states are counted down to −17 eV. A shell may have gaps between its marks, so its centre is a mean and needn't be a level. Weight in a distant band can pull a mark far out, and the centre too.", "The shares of the highest filled and the lowest empty state are means over any states that are degenerate with them. Those within 0.3 eV can differ, since a flatter band nearby can outweigh that state.", "The rest of the states lies in shells that aren't named, such as most elements' outer s, or in no orbital, as between the atoms.", "These states are calculated without spin–orbit coupling, which would split Pb 6p, Se 4p and Sn 5p, and could mix or swap the make-up of the band edges.", "The remaining notes are on the crystal's structure and ground state.", "The ground state's two gaps alone don't show whether spin–orbit coupling has inverted the bands.", "Without spin–orbit coupling, the gap in r²SCAN+rVV10 of a compound of Pb, Bi or Po can be far wider than the real one, as it is in PbTe and Bi₂Te₃.", "With spin–orbit coupling a gap in r²SCAN+rVV10 is usually too narrow, unless the bands are inverted, so it needn't be nearer the real one than the gap without."], "structure": {"cell": {"a": 4.319, "c": 52.948}, "sites": [["Pb", "6c", 0, 0, 0.2004], ["Pb", "6c", 0, 0, 0.399], ["Sn", "3a", 0, 0, 0], ["Se", "3b", 0, 0, 0.5], ["Se", "6c", 0, 0, 0.0993], ["Se", "6c", 0, 0, 0.3016]], "relaxed_in": "r²SCAN+rVV10", "starting_structure": "a calculated one from the Materials Project"}, "values": {"filled_shells": {"Pb 6s": {"electrons_per_atom": 1.9, "centre_eV": -7.84, "lower_mark_eV": -9.8, "upper_mark_eV": -2.0}, "Pb 6p": {"electrons_per_atom": 1.6, "centre_eV": null, "lower_mark_eV": null, "upper_mark_eV": -1.7}, "Sn 5s": {"electrons_per_atom": 1.9, "centre_eV": -5.91, "lower_mark_eV": -8.7, "upper_mark_eV": -0.7}, "Sn 5p": {"electrons_per_atom": 1.7, "centre_eV": null, "lower_mark_eV": null, "upper_mark_eV": -1.9}, "Se 4p": {"electrons_per_atom": 4.6, "centre_eV": -2.82, "lower_mark_eV": -6.0, "upper_mark_eV": -1.1}}, "shares_within_0.3_eV_of_the_valence_band_top_percent": {"Se 4p": 56, "Pb 6s": 15, "Pb 6p": 11, "Sn 5s": 11, "Sn 5p": 2, "the rest": 4}, "shares_within_0.3_eV_of_the_conduction_band_bottom_percent": {"Pb 6p": 54, "Sn 5p": 14, "Se 4p": 8, "Pb 6s": 2, "Sn 5s": 1, "the rest": 21}, "shares_of_the_highest_filled_state_percent": {"Se 4p": 66, "Pb 6s": 20, "Sn 5s": 11, "Pb 6p": 1, "the rest": 2}, "shares_of_the_lowest_empty_state_percent": {"Pb 6p": 56, "Sn 5p": 20, "the rest": 24}}, "ground_state": {"method": "r²SCAN+rVV10", "program": "our DFT code", "energy_above_hull_meV_per_atom": 10, "magnetic_order": "none"}, "notes_on_the_results": {"notes": ["Part of Pb 6p lies far down, among the s bands, which pull its lower mark down to −12.8 eV, and can pull its centre too, which comes out at −4.28 eV, so neither is given as a value.", "Part of Sn 5p lies far down, among the s bands, which pull its lower mark down to −12.7 eV, and can pull its centre too, which comes out at −4.39 eV, so neither is given as a value."]}, "run_times": {"this_property": ["Our DFT code, r²SCAN+rVV10 single point with density of states (10 atoms, 8×8×8 k-mesh, 15×15×15 k-mesh for the density of states): 53 s on 16 vCPUs (Intel Xeon)."]}}